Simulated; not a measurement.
{"formula": "CsCrP2O2Se5", "space_group": "P1", "property": "magnetic ground state among collinear orders", "method": {"name": "r²SCAN+rVV10", "program": "dft", "known_error": "On insulators without a U in our tests, it told rightly whether a magnet has a net moment or is an antiferromagnet in 124 of 135, missed measured ordered moments by 0.4 μB on average, and gave an order to 9 of 22 that really have none. Its competing phases and elements may have used any of our builds. Put on one zero, their energies agreed within 0.13 meV per atom in nine of ten, but about one magnetic run in fifty ended in another state."}, "notes": ["The moments are spins alone, and a site's is that within a sphere whose radius is about 0.4 of its atom's shortest bond.", "A label such as Se1 counts that element's sites, in the structure's order.", "Without a U, the gap in r²SCAN+rVV10 of a compound with moments on an open d shell can be several times too narrow."], "caution": "Some of these results are doubtful; see the notes after them.", "structure": {"cell": {"a": 5.801, "b": 6.361, "c": 8.053, "alpha": 82.52, "beta": 76.91, "gamma": 70.28}, "sites": [["Cs", "1a", 0, 0, 0], ["Cr", "1a", 0.6732, 0.1942, 0.5546], ["P", "1a", 0.3878, 0.0876, 0.2719], ["P", "1a", 0.8583, 0.5282, 0.6638], ["O", "1a", 0.5852, 0.1206, 0.3594], ["O", "1a", 0.7441, 0.3415, 0.7416], ["Se", "1a", 0.1168, 0.9574, 0.4656], ["Se", "1a", 0.1357, 0.4365, 0.1929], ["Se", "1a", 0.2361, 0.4532, 0.7059], ["Se", "1a", 0.6215, 0.8562, 0.7624], ["Se", "1a", 0.7605, 0.5484, 0.3956]], "relaxed_in": "r²SCAN+rVV10", "starting_structure": "a calculated one from the Open Quantum Materials Database"}, "values": {"magnetic_order": "antiferromagnetic", "kind_of_order_is_decided_in_this_method": false, "net_moment_μB_per_formula_unit": 0.0, "site_moments_μB": {"Cr": [2.43, -2.43], "Se1": [0.04, -0.04]}, "list_of_orders": [{"order": "spins opposed in all of the Cr–Cr pairs at 5.80 Å, all at 6.36 Å and none at 8.05 Å", "energy_meV_per_magnetic_atom": -0.2}, {"order": "spins opposed in all of the Cr–Cr pairs at 5.80 Å, all at 6.36 Å and all at 8.05 Å", "energy_meV_per_magnetic_atom": -0.1}, {"order": "the ground state's order (spins opposed in none of the Cr–Cr pairs at 5.80 Å, none at 6.36 Å and all at 8.05 Å)", "energy_meV_per_magnetic_atom": 0.0}, {"order": "parallel spins", "energy_meV_per_magnetic_atom": 0}]}, "ground_state": {"method": "r²SCAN+rVV10", "program": "dft", "energy_above_hull_meV_per_atom": 196}, "notes_on_the_results": {"notes": ["By their coarse meshes of k-points, the list's energies can be several meV off.", "The crystal's relaxation began in space group C2 with 11 atoms in the primitive cell, and didn't keep that symmetry.", "The magnetic order is undecided, since the lowest states are too close to rank with confidence. One of them has a net moment of 3.0 μB per formula unit, and the values are for another. Spins are parallel out to 7.01 Å, and opposed in all of the Cr–Cr pairs at 8.05 Å and in all at 8.79 Å. The spins form alternating (001) layers, 7.8 Å apart.", "This is the lowest state found from 21 collinear starts. The list's distances and energies, per Cr, are from rougher runs with fewer k-points, on one structure close to the final one. With the two compared states relaxed and with the full k-points, this state lies 1627 meV per Cr below parallel spins. The order that is lowest in the list has no final run to set against this one, so the pattern of the opposed spins is in doubt. In the rougher runs, an opposed order at −0.2 meV per Cr has a gap in r²SCAN+rVV10 that is 0.11 eV wider than parallel spins'. The comparison of the orders leaves out another run of the search, which is ferromagnetic, with a net 4.0 μB per formula unit, and lies 653 meV per Cr above this state, though it has 86% of this state's k-points. In the list, the lowest state with parallel spins has a net 3.0 μB per formula unit, and the compared run has 4.0. The list leaves out further states, from +4.2 up.", "A start with parallel spins that is relaxed from this order's structure ends level with it. So the larger difference holds a change of structure, and isn't only a coupling of the spins.", "Parallel spins lie far closer to this order in the list, so they have a lower state than the one that was relaxed. The final difference is then too large for a coupling of the spins."]}}